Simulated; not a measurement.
{"formula": "C31H32BrN3O3", "space_group": "P1", "property": "effective masses", "method": {"name": "r²SCAN+rVV10 without spin–orbit coupling or phonons, as the bare bands' conductivity masses, averaged over each edge's carriers at 300 K", "program": "The DFT code and BoltzTraP2 26.3.1"}, "notes": ["A carrier's mass is the harmonic mean over directions.", "The distance to the next band is the least at one k-point, among the states within 0.1 eV of the edge.", "A density-of-states mass gives the effective density of states at 300 K, and can lie under the conductivity mass where a band isn't parabolic.", "Values are capped at 50 mₑ. A heavier mass is only rough, and the interpolation's noise can make it far too light.", "Coordinates of k are in the reciprocal axes of the conventional cell.", "The remaining notes are on the crystal's structure and ground state.", "In a crystal of molecules, the gap in r²SCAN+rVV10 was typically 35 to 45% narrower than by G₀W₀ in our tests."], "values": {"electron_mass_mₑ": 23, "electron_masses_by_direction_mₑ": {"at 9° from [10−1]": 12, "at 5° from [101]": 26, "at 3° from the normal to the ac plane": "over 50"}, "electron_density_of_states_mass_mₑ": 11, "effective_density_of_conduction_states_at_300_K_per_cm3": 9.1e+20, "conduction_bottom_at": "zone-boundary point k = (0.5, 0, −0.5)", "distance_to_the_next_conduction_band_eV": 0.65, "hole_mass_mₑ": 4.1, "hole_masses_by_direction_mₑ": {"along a": 1.4, "at 3° from the normal to the ab plane": "over 50", "at 6° from the normal to the ac plane": "over 50"}, "hole_density_of_states_mass_mₑ": 7.4, "effective_density_of_valence_states_at_300_K_per_cm3": 5.1e+20, "valence_top_at": "zone-boundary point k = (0.5, −0.5, 0)", "distance_to_the_next_valence_band_eV": 0.04}, "structure": {"cell": {"a": 7.707, "b": 9.279, "c": 9.648, "alpha": 90.07, "beta": 102.97, "gamma": 104.33}, "sites": [["C", "1a", 0, 0, 0], ["C", "1a", 0.0068, 0.2516, 0.4718], ["C", "1a", 0.0964, 0.6088, 0.1713], ["C", "1a", 0.1441, 0.6937, 0.4907], ["C", "1a", 0.1496, 0.3017, 0.7657], ["C", "1a", 0.1681, 0.8165, 0.0071], ["C", "1a", 0.2018, 0.6804, 0.0638], ["C", "1a", 0.2332, 0.4127, 0.2879], ["C", "1a", 0.2714, 0.2931, 0.6646], ["C", "1a", 0.2883, 0.6571, 0.4219], ["C", "1a", 0.3069, 0.3461, 0.4268], ["C", "1a", 0.3314, 0.628, 0.0186], ["C", "1a", 0.3748, 0.9241, 0.3462], ["C", "1a", 0.3869, 0.8439, 0.8771], ["C", "1a", 0.4183, 0.7888, 0.3753], ["C", "1a", 0.4266, 0.707, 0.9209], ["C", "1a", 0.4835, 0.9266, 0.7832], ["C", "1a", 0.4863, 0.0326, 0.2827], ["C", "1a", 0.5572, 0.6547, 0.8675], ["C", "1a", 0.5792, 0.7669, 0.3453], ["C", "1a", 0.5851, 0.2777, 0.0099], ["C", "1a", 0.6103, 0.8747, 0.7309], ["C", "1a", 0.6117, 0.367, 0.1329], ["C", "1a", 0.6438, 0.7377, 0.7731], ["C", "1a", 0.6439, 0.0085, 0.2503], ["C", "1a", 0.6919, 0.8753, 0.2836], ["C", "1a", 0.723, 0.3001, 0.9347], ["C", "1a", 0.7761, 0.4744, 0.1818], ["C", "1a", 0.8863, 0.4092, 0.9832], ["C", "1a", 0.8891, 0.2564, 0.5774], ["C", "1a", 0.9159, 0.4954, 0.1082], ["H", "1a", 0.0089, 0.1348, 0.451], ["H", "1a", 0.065, 0.5905, 0.5238], ["H", "1a", -0.0149, 0.0035, 0.8852], ["H", "1a", 0.0577, 0.6997, 0.2181], ["H", "1a", 0.1118, 0.0929, 0.0546], ["H", "1a", 0.0492, 0.7466, 0.4203], ["H", "1a", 0.1459, 0.4187, 0.7788], ["H", "1a", 0.211, 0.7691, 0.5848], ["H", "1a", 0.2007, 0.2627, 0.8698], ["H", "1a", 0.2506, 0.944, 0.3685], ["H", "1a", 0.2816, 0.177, 0.6532], ["H", "1a", 0.3114, 0.2331, 0.3957], ["H", "1a", 0.3705, 0.6011, 0.4997], ["H", "1a", 0.3626, 0.5256, 0.0575], ["H", "1a", 0.4098, 0.3644, 0.707], ["H", "1a", 0.4484, 0.408, 0.4765], ["H", "1a", 0.4467, 0.1348, 0.2552], ["H", "1a", 0.4527, 0.031, 0.7507], ["H", "1a", 0.4593, 0.1899, 0.9748], ["H", "1a", 0.5027, 0.3529, 0.1893], ["H", "1a", 0.5883, 0.5509, 0.9017], ["H", "1a", 0.6129, 0.6611, 0.3675], ["H", "1a", 0.684, 0.9382, 0.6584], ["H", "1a", 0.7071, 0.2317, 0.8394], ["H", "1a", 0.7279, 0.0927, 0.1986], ["H", "1a", 0.7531, 0.18, 0.5401], ["H", "1a", 0.8142, 0.8552, 0.2577], ["H", "1a", 0.7976, 0.5421, 0.2791], ["H", "1a", 0.872, 1.0041, 1.0278], ["H", "1a", 0.8728, 0.37, 0.5893], ["H", "1a", 0.9459, 0.2925, 0.3709], ["H", "1a", 0.9934, 0.4249, 0.9252], ["O", "1a", 0.0338, 0.8609, 0.0488], ["O", "1a", 0.1958, 0.3381, 0.1746], ["O", "1a", 0.9678, 0.2111, 0.7126], ["N", "1a", 0.1929, 0.3446, 0.5278], ["N", "1a", 0.2047, 0.5507, 0.2954], ["N", "1a", 0.2578, 0.8966, 0.922], ["Br", "1a", 0.8163, 0.6667, 0.6961]], "relaxed_in": "r²SCAN+rVV10", "starting_structure": "a measured one from the Crystallography Open Database"}, "ground_state": {"method": "r²SCAN+rVV10", "program": "dft", "energy_above_hull_meV_per_atom": 206, "magnetic_order": "none"}, "notes_on_the_results": {"notes": ["Electrons, whose edge lies at the zone-boundary point k = (0.5, 0, −0.5): 11.8 mₑ at 9° from [10−1], 25.7 at 5° from [101] and 130 at 3° from the normal to the ac plane, with a harmonic mean of 22.8. Their density-of-states mass, with all bands and valleys, is 11.0 mₑ. At the edge's own wavevector, the next band lies 0.81 eV higher. Among the states within 0.1 eV of the edge, that vertical distance falls to about 0.65 eV.", "The valence band comes within 0.02 eV of its top at the zone-boundary point k = (0.5, 0, −0.5) too.", "Holes, whose edge lies at the zone-boundary point k = (0.5, −0.5, 0): 1.38 mₑ along a, 190 at 3° from the normal to the ab plane and 530 at 6° from the normal to the ac plane, with a harmonic mean of 4.10. Their band comes within 0.02 eV of that edge at the zone-boundary point k = (0.5, 0, −0.5), where the gap counts as direct. Their density-of-states mass, with all bands and valleys, is 7.43 mₑ. At the edge's own wavevector, the next band lies 0.12 eV lower. Among the states within 0.1 eV of the edge, that vertical distance falls to about 0.04 eV.", "The remaining notes are on the crystal's structure and ground state.", "Its volume ends 6% smaller than in the measured structure from which it began. The calculation leaves out thermal and zero-point expansion."], "on_the_method": {"known_error": "We have no test on crystals of molecules or on bands as narrow as its electrons' and holes', whose masses depend strongly on the functional, and whose real carriers often hop as small polarons."}}, "run_times": {"this_property": ["r²SCAN+rVV10 single point with band energies, 6 runs (70 atoms, 18 k-points): from 9 s (bands at 2 k-points) to 3.3 min (bands at 320 k-points) on 16 vCPUs, summing to 10 min.", "BoltzTraP2, band interpolation and Boltzmann transport (70 atoms, 5 bands, 572 irreducible k-points): 6 s on 4 vCPUs (Intel Xeon).", "Together these used 2.7 vCPU-hours."]}}